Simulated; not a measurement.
{"series": "Core levels after a step on several surfaces: first AlBr₃ monomer binds at X–H and loses Br as HBr; and in this step the grafted group loses Br as HBr to another X–H", "what_changes": "the surface", "about": "These values are gathered from the members' own records, and the series may have further members that aren't given here. A pair of members is compared in the methods that have both. The methods disagree on it if two put it in opposite orders, each by more than any stated margin, and it's otherwise too close to tell if one is within that margin. Signs are counted likewise. A percentage is null where the mean size is within the margin. Agreement between methods doesn't show that they're right.", "quantities": [{"quantity": "Al 2p3/2 binding energy from the clean face's vacuum level, in eV", "methods_and_checks": ["Plane-wave PAW DFT in VASP 6.6.1, as the difference of total energies with and without a core hole, corrected on a surface for the hole's periodic images. Each functional takes the same structure, which r²SCAN+rVV10 in our DFT code relaxed, mostly from a learned potential's proposal. Each element's binding energies are tied to one measured line, so the functionals' agreement on their size shows little, and it's their changes between members that test them. The runs have a frozen core, and on our test molecules r²SCAN's 2p shifts of Al, Si, P and S were on average 6 to 7% larger than all-electron PySCF's, by up to 0.6 eV, and some metals' were off by as large a share or more. A small shift whose initial- and final-state parts nearly cancel can be off by a larger one. A member with unlike atoms of an element gives the sort that its note names. Unless the quantity names an element, that atom can be of another element from one member to the next, as the one that binds comes first. Outside metals each face has its own zero, its vacuum level, so a change of binding energy between faces includes that of their potentials, and spectra wouldn't show it as it stands. Members can differ in their site and coverage, and their own records have the known errors."], "members": [{"member": "amorphous SiO₂ with 4.1 OH per nm²", "note": "2p3/2 of Al in AlBr, bonded to Br, and to 3 O of the surface; its own record has a doubt; its sort is unchecked against measurements", "r²SCAN": 80.91, "HSE06": 80.89, "PBEsol": 80.67}, {"member": "hydroxylated α-Al₂O₃(0001), with 15.3 bridging OH per nm²", "note": "2p3/2 of Al in AlBr, bonded to Br, and to 3 O of the surface; its sort is unchecked against measurements", "r²SCAN": 77.88, "HSE06": 77.82, "PBEsol": 77.71}], "agreement": {"margin": 0.1, "all methods": {"on_each_member's_sign": {"agree": 2, "disagree": 0}, "on_each_pair's_order": {"agree": 1, "disagree": 0}}, "HSE06 against r²SCAN": {"on_each_member's_sign": {"agree": 2, "disagree": 0}, "on_each_pair's_order": {"agree": 1, "disagree": 0}, "mean_difference": -0.04, "mean_absolute_difference_as_percent_of_the_mean_size": 0.1, "mean_absolute_difference_in_changes_between_members_as_percent_of_their_mean_size": 1.3}, "PBEsol against r²SCAN": {"on_each_member's_sign": {"agree": 2, "disagree": 0}, "on_each_pair's_order": {"agree": 1, "disagree": 0}, "mean_difference": -0.205, "mean_absolute_difference_as_percent_of_the_mean_size": 0.3, "mean_absolute_difference_in_changes_between_members_as_percent_of_their_mean_size": 2.3}}}, {"quantity": "Br 3d5/2 binding energy from the clean face's vacuum level, in eV", "methods_and_checks": ["Plane-wave PAW DFT in VASP 6.6.1, as the difference of total energies with and without a core hole, corrected on a surface for the hole's periodic images. Each functional takes the same structure, which r²SCAN+rVV10 in our DFT code relaxed, mostly from a learned potential's proposal. Each element's binding energies are tied to one measured line, so the functionals' agreement on their size shows little, and it's their changes between members that test them. The runs have a frozen core, and on our test molecules r²SCAN's 2p shifts of Al, Si, P and S were on average 6 to 7% larger than all-electron PySCF's, by up to 0.6 eV, and some metals' were off by as large a share or more. A small shift whose initial- and final-state parts nearly cancel can be off by a larger one. A member with unlike atoms of an element gives the sort that its note names. Unless the quantity names an element, that atom can be of another element from one member to the next, as the one that binds comes first. Outside metals each face has its own zero, its vacuum level, so a change of binding energy between faces includes that of their potentials, and spectra wouldn't show it as it stands. Members can differ in their site and coverage, and their own records have the known errors."], "members": [{"member": "amorphous SiO₂ with 4.1 OH per nm²", "note": "3d5/2 of Br in AlBr, bonded to Al; its own record has a doubt; its sort is unchecked against measurements", "r²SCAN": 75.12, "HSE06": 75.14, "PBEsol": 75.15}, {"member": "hydroxylated α-Al₂O₃(0001), with 15.3 bridging OH per nm²", "note": "3d5/2 of Br in AlBr, bonded to Al; its sort is unchecked against measurements", "r²SCAN": 73.24, "HSE06": 73.23, "PBEsol": 73.27}], "agreement": {"margin": 0.1, "all methods": {"on_each_member's_sign": {"agree": 2, "disagree": 0}, "on_each_pair's_order": {"agree": 1, "disagree": 0}}, "HSE06 against r²SCAN": {"on_each_member's_sign": {"agree": 2, "disagree": 0}, "on_each_pair's_order": {"agree": 1, "disagree": 0}, "mean_difference": 0.005, "mean_absolute_difference_as_percent_of_the_mean_size": 0.0, "mean_absolute_difference_in_changes_between_members_as_percent_of_their_mean_size": 1.6}, "PBEsol against r²SCAN": {"on_each_member's_sign": {"agree": 2, "disagree": 0}, "on_each_pair's_order": {"agree": 1, "disagree": 0}, "mean_difference": 0.03, "mean_absolute_difference_as_percent_of_the_mean_size": 0.0, "mean_absolute_difference_in_changes_between_members_as_percent_of_their_mean_size": 0.0}}}, {"quantity": "shift from the substrate's own line, of a surface atom that the species has changed, in eV", "methods_and_checks": ["Plane-wave PAW DFT in VASP 6.6.1, as the difference of total energies with and without a core hole, corrected on a surface for the hole's periodic images. Each functional takes the same structure, which r²SCAN+rVV10 in our DFT code relaxed, mostly from a learned potential's proposal. Each element's binding energies are tied to one measured line, so the functionals' agreement on their size shows little, and it's their changes between members that test them. The runs have a frozen core, and on our test molecules r²SCAN's 2p shifts of Al, Si, P and S were on average 6 to 7% larger than all-electron PySCF's, by up to 0.6 eV, and some metals' were off by as large a share or more. A small shift whose initial- and final-state parts nearly cancel can be off by a larger one. A member with unlike atoms of an element gives the sort that its note names. Unless the quantity names an element, that atom can be of another element from one member to the next, as the one that binds comes first. Outside metals each face has its own zero, its vacuum level, so a change of binding energy between faces includes that of their potentials, and spectra wouldn't show it as it stands. Members can differ in their site and coverage, and their own records have the known errors."], "members": [{"member": "amorphous SiO₂ with 4.1 OH per nm²", "note": "1s of surface O bonded to Si, and to Al of the species; its own record has a doubt; its sort is unchecked against measurements", "r²SCAN": -1.12, "HSE06": -1.11, "PBEsol": -1.06}, {"member": "hydroxylated α-Al₂O₃(0001), with 15.3 bridging OH per nm²", "note": "1s of surface O bonded to 2 Al, and to Al of the species; its sort is unchecked against measurements", "r²SCAN": -0.12, "HSE06": -0.12, "PBEsol": -0.12}], "agreement": {"margin": 0.1, "all methods": {"on_each_member's_sign": {"agree": 2, "disagree": 0}, "on_each_pair's_order": {"agree": 1, "disagree": 0}}, "HSE06 against r²SCAN": {"on_each_member's_sign": {"agree": 2, "disagree": 0}, "on_each_pair's_order": {"agree": 1, "disagree": 0}, "mean_difference": 0.005, "mean_absolute_difference_as_percent_of_the_mean_size": 0.8, "mean_absolute_difference_in_changes_between_members_as_percent_of_their_mean_size": 1.0}, "PBEsol against r²SCAN": {"on_each_member's_sign": {"agree": 2, "disagree": 0}, "on_each_pair's_order": {"agree": 1, "disagree": 0}, "mean_difference": 0.03, "mean_absolute_difference_as_percent_of_the_mean_size": 4.8, "mean_absolute_difference_in_changes_between_members_as_percent_of_their_mean_size": 6.0}}}]}